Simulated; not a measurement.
{"formula": "Na2Pb3CeSe6", "space_group": "C2/m", "property": "electric field gradients and quadrupole couplings", "method": {"name": "r²SCAN+rVV10", "program": "dft", "known_error": "In our tests on 74 crystals, 83 quadrupole couplings of various elements lay typically 10% from the measured ones, and within 25% four times in five, though small ones can be far off."}, "notes": ["The gradients are for atoms at rest. Vzz is the tensor's principal value of largest size. A coupling is the size of eQVzz/h, for the isotope's tabulated quadrupole moment Q (Stone, IAEA, INDC(NDS)-0833, 2021). A site's number counts its element's sites in the structure's order.", "Spin–orbit coupling is left out, which can move the gradients at and beside Pb and Ce. In our tests it moved some heavy elements' by next to nothing, and Bi's in Bi₂Se₃ by over half.", "We haven't compared a gradient at Pb1 and Pb2 with measurement, so the known error doesn't cover it.", "The remaining notes are on the crystal's structure and ground state.", "r²SCAN leaves the 4f electron of trivalent Ce at the Fermi level, which can make an insulator a metal. A partly filled 4f shell has several states in r²SCAN, and a calculation can end in one that is up to 0.1 eV per atom above the lowest."], "caution": "The crystal's structure or ground state is in some doubt; see the notes after the results.", "values": {"sites": {"Na": {"Vzz_1e21_V_per_m2": -0.152, "asymmetry": 0.69, "Vzz_axis": "at 16° to its shortest bond (to Se)", "isotope": "23Na", "quadrupole_coupling_size_MHz": 0.383, "highest_NQR_line_MHz": 0.206}, "Pb1": {"Vzz_1e21_V_per_m2": 15.3, "asymmetry": 0.07}, "Pb2": {"Vzz_1e21_V_per_m2": -5.21, "asymmetry": 0.46}, "Ce": {"Vzz_1e21_V_per_m2": null}, "Se1": {"Vzz_1e21_V_per_m2": -3.2, "asymmetry": 0.6}, "Se2": {"Vzz_1e21_V_per_m2": -3.53, "asymmetry": 0.76}}}, "structure": {"cell": {"a": 7.359, "b": 12.691, "c": 7.447, "beta": 108.88}, "sites": [["Na", "4g", 0, 0.1667, 0], ["Pb", "2c", 0, 0, 0.5], ["Pb", "4h", 0, 0.3335, 0.5], ["Ce", "2b", 0, 0.5, 0], ["Se", "4i", 0.2636, 0, 0.2456], ["Se", "8j", 0.2372, 0.3417, 0.2334]], "relaxed_in": "r²SCAN+rVV10", "starting_structure": "a calculated one from the Alexandria database"}, "ground_state": {"method": "r²SCAN+rVV10", "program": "dft", "energy_above_hull_meV_per_atom": 4, "magnetic_order": "none"}, "notes_on_the_results": {"notes": ["In 10²¹ V/m², Vzz comes out as +4.15 (asymmetry 0.53) at Ce. That isn't given as a value, since the f shell may be partly filled, and this calculation can't be relied on for which of its orbitals are filled.", "The remaining notes are on the crystal's structure and ground state.", "Spin–orbit coupling narrows the gap in r²SCAN+rVV10 little, if at all. In our tests on such compounds of Pb, Bi or Po, that gap was typically 20 to 30% narrower than HSE06's, which may itself be too wide.", "Its Ce comes out tetravalent, with no moment, which is doubtful in a compound without N, O, F or Cl: in our tests Ce was trivalent in all 30 such compounds that had a gap and a measured structure, though most of their formulas ask for that. So the real crystal, if it exists, may have moments on Ce, and then a narrower gap or none, whatever the method's usual error."]}, "run_times": {"this_property": ["r²SCAN+rVV10 single point with electric field gradients (12 atoms, 5×5×5 k-mesh): 32 s on 16 vCPUs (Intel Xeon)."]}}